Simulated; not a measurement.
{"step": "CCHCHCCCH2CC* + O* → CCHCHCCCHCC* + OH*", "face": "Ir(211)", "about": "Part of a network of reactions for the thermal atomic layer deposition of Ir on itself. The slab was cut from the crystal at rev-vdW-DF2's lattice (a = 3.859 Å), and is 8.5 Å thick, with its lowest 50% of atoms held. It has (111) terraces three atoms wide, between (100) steps. In rev-vdW-DF2's tests of this slab with Cl, CO and an adatom, a finer k-mesh than the energies' moved an energy of adsorption by up to 0.008 eV (0.4%), a wider cell (where the site was the same) by 0.009 eV (0.5%), and more held layers by 0.02 eV (1.2%), where the percentages are of those energies' mean size.", "method": "Plane-wave PAW DFT in our DFT code. rev-vdW-DF2 made the structures and vibrations, from starts that learned potentials proposed, and r²SCAN+rVV10, optB88-vdW and RPBE are single points on those structures. optB88-vdW is close kin to rev-vdW-DF2, so their agreement shows little, and RPBE has no dispersion, so it binds large fragments too weakly. A star marks what is adsorbed. Each fragment is alone in its cell on a clean face, where a film that grows is crowded and rough. Energies are electronic, with no zero-point energy unless they say so. The slab is Ir72, with its lowest 36 atoms held, in a cell of 1.09 nm² by 25 Å, with a dipole correction. Its k-mesh is 2×2 shifted for structures and 3×3 shifted for energies, which are extrapolated from a Gaussian smearing of 0.2 eV. Each energy had a search for lower electronic states. rev-vdW-DF2's also tested for a magnet, and the other methods have spin only where it found one. Wavenumbers are with the slab held still, so by the reduced mass the stretch of a bond to one of its atoms is too low, by up to about half where that atom is much the lighter. Reactants and products are each at their lowest found, and apart, from runs that aren't among those timed here. Atoms count as bonded within 1.22 times the sum of their covalent radii plus 0.1 Å, and hollows of different stacking aren't told apart.", "search": "The learned potential PET-MAD began 18 scans and 40 guesses with the bonds half made, and refined the lowest, which it also tried at 24 other places. Another learned potential climbed from 32 copies of the lowest tops. DFT tried 3 of the lowest paths, and a lower one may exist. Moves between sites and conformers are taken to be faster than the step. One calculator jumped between all these structures, which is the likely cause of any warning on its trajectory's energy.", "known_errors": ["Against 15 barriers of small molecules on Ru, Rh, Ir and NiAl, derived from measurements (three are those of functionals that match molecular beams, one of them RPBE), the mean absolute error was 0.41 eV (46% of the mean size) in rev-vdW-DF2, 0.50 (55%) in r²SCAN+rVV10, 0.35 (39%) in optB88-vdW and 0.16 (18%) in RPBE. On average rev-vdW-DF2 put the 7 from the gas 0.56 eV (77%) too low, the 5 splittings on the surface 0.29 eV (31%) too low and the 3 recombinations 0.28 eV (22%) too high. In rev-vdW-DF2, 29 differences between them of over 0.2 eV (0.87 on average) were 58% off, and 86% had the right sign. So rev-vdW-DF2 missed our pass mark (0.2 eV and 25%, with differences under 50% off and 85% right in sign). RPBE met it. Trends between faces are barely tested. No measured case had a halogen, a precursor or a large ligand, or was on Mo or a silicide.", "A random 162 steps were searched again on PET-MAD alone, about three times as hard and from another seed. In rev-vdW-DF2 its top was over 0.1 eV lower (about 14% of a typical barrier) in 24, and that much higher in 11. Only 10 of the lower ones were converged saddles that lead to the products, and those were at most 0.5 eV lower.", "As a test of the program alone, VASP made r²SCAN+rVV10 single points on the same structures for 1099 steps of smaller fragments without spin. Its barriers differed from our DFT code's by a mean 0.004 eV (0.6% of their mean size), and by at most 0.03."], "outcome": "The top is a saddle that was converged on DFT's forces, with a negative curvature along its mode. DFT relaxations from its two sides gave the structures before and after it. Those could stop at 0.05 eV/Å, so either may be a shelf and no true minimum.", "top_above_the_reactants_eV": {"rev-vdW-DF2": 1.71, "r²SCAN+rVV10": 1.74, "optB88-vdW": 1.89, "RPBE": 2.37, "range": "0.66 eV, 34% of their mean size (0.18 eV without RPBE)"}, "reaction_energy_eV": {"rev-vdW-DF2": 0.3, "r²SCAN+rVV10": 0.23, "optB88-vdW": 0.41, "RPBE": 0.51, "range": "0.28 eV, 77% of their mean size (0.18 eV without RPBE)", "signs": "agree"}, "rates": {"about": "By transition-state theory, at kT/h over the highest in free energy of the top and the two sides, with no tunnelling, diffusion or count of equivalent paths. Where two fragments meet, a constant is per site, and is to be multiplied by both coverages. The adsorbate's atoms vibrate harmonically on a rigid slab, with imaginary modes and those under 50 cm⁻¹ raised to that, which understates the entropy of what is loosely bound.", "°C": [200, 300, 400], "forward": {"rev-vdW-DF2_zero_point_change_to_the_top_eV": -0.13, "rev-vdW-DF2_prefactor_over_the_top_at_300_°C_per_s": "1.1e+12", "log10_rate_constant_per_s": {"rev-vdW-DF2": [-4.9, -1.9, 0.2], "r²SCAN+rVV10": [-5.2, -2.2, 0.0], "optB88-vdW": [-6.7, -3.4, -1.1], "RPBE": [-11.9, -7.7, -4.8], "range": [7.0, 5.8, 5.0], "range_without_RPBE": [1.8, 1.5, 1.3]}}, "backward": {"rev-vdW-DF2_zero_point_change_to_the_top_eV": -0.09, "rev-vdW-DF2_prefactor_over_the_top_at_300_°C_per_s": "1.2e+12", "log10_rate_constant_per_s": {"rev-vdW-DF2": [-2.0, 0.5, 2.2], "r²SCAN+rVV10": [-3.1, -0.4, 1.4], "optB88-vdW": [-2.7, -0.1, 1.7], "RPBE": [-6.8, -3.5, -1.2], "range": [4.8, 4.0, 3.4], "range_without_RPBE": [1.1, 0.9, 0.8]}}}, "in_rev-vdW-DF2": {"apart": {"CCHCHCCCH2CC*": "C to 3 Ir; C to 2 Ir (×2); C to 1 Ir (×2)", "O*": "O to 2 Ir", "CCHCHCCCHCC*": "C to 3 Ir; C to 2 Ir (×4); C to 1 Ir", "OH*": "O to 2 Ir"}, "along_the_path": {"before": {"eV_against_the_top_on_the_structures_mesh": -0.74, "parting_C3–H4_Å": 1.1, "forming_H4–O13_Å": 2.14, "bonded": "C to 3 Ir (×2); C to 2 Ir (×2); C to 1 Ir; O to 2 Ir"}, "top": {"eV_against_the_top_on_the_structures_mesh": 0.0, "parting_C3–H4_Å": 1.41, "forming_H4–O13_Å": 1.2, "bonded": "C to 3 Ir (×2); C to 2 Ir (×2); C to 1 Ir; O to 2 Ir"}, "after": {"eV_against_the_top_on_the_structures_mesh": -0.54, "parting_C3–H4_Å": 2.53, "forming_H4–O13_Å": 0.98, "bonded": "C to 3 Ir (×2); C to 2 Ir (×2); C to 1 Ir (×2); O to 2 Ir"}}, "at_the_top": {"bonds_to_the_slab_Å": {"C1–Ir(s)": [1.99, 2.05, 2.15], "C2–Ir(s)": [2.08, 2.16], "C6–Ir(s)": [2.15, 2.17], "C7–Ir(s)": [2.01], "C12–Ir(s)": [2.03, 2.05, 2.07], "O13–Ir(s)": [1.99, 2.1]}, "own_bonds_Å": {"C1–C2": 1.42, "C2–C3": 1.49, "C3–C6": 1.46, "C6–C7": 1.42, "C7–C8": 1.41, "C8–C10": 1.39, "C10–C12": 1.42, "H4–O13": 1.2}, "bader_charge_e": -1.56, "bader_charges_e": {"C1": -0.35, "C2": -0.19, "C3": -0.1, "C6": -0.2, "C7": -0.13, "C8": 0.01, "C10": 0.02, "C12": -0.37, "O13": -0.84}, "work_function_eV": {"clean": 5.53, "with_it": 4.9}, "d_band_centre_of_the_bonded_atoms_when_clean_eV": -2.15, "largest_move_of_a_slab_atom_Å": 0.21, "wavenumbers_cm-1": "1358i 108 215 243 274 311 323 394 412 428 441 451 462 511 535 539 561 575 614 686 752 760 858 883 943 956 1071 1107 1150 1181 1236 1255 1322 1388 1403 1434 2998 3065 3086", "structure_Å": "C1 0.00 0.00 0.18; C2 0.41 -1.26 0.69; C3 1.63 -1.56 1.48; H4 1.18 -2.84 1.87; H5 1.82 -0.94 2.37; C6 2.81 -1.90 0.69; C7 4.11 -2.30 1.08; C8 4.69 -2.81 2.27; H9 4.11 -2.98 3.18; C10 6.05 -3.06 2.18; H11 6.66 -3.45 3.00; C12 6.63 -2.79 0.91; O13 0.53 -3.82 1.59; Ir(s) 0.76 -1.20 -1.45; Ir(s) -1.39 0.55 -1.23; Ir(s) 1.11 1.45 -0.62; Ir(s) -0.67 -2.94 0.10; Ir(s) 2.83 -2.90 -1.24; Ir(s) 3.25 -0.30 -0.67; Ir(s) 5.31 -2.08 -0.52; Ir(s) 7.42 -3.85 -0.63; Ir(s) 7.73 -1.28 0.06; Ir(s) 1.39 -4.78 0.08"}}, "run_times": ["a search for a fragment's poses with the learned potential PET-MAD (84 atoms): 583 s on 16 vCPUs (Intel Xeon).", "a search for a step's saddles with the learned potential PET-MAD (85 atoms): 964 s on 16 vCPUs (AMD EPYC).", "rev-vdW-DF2 search for a saddle and its ends in our DFT code, with the learned potential PET-MAD choosing the steps, 2 runs (85 atoms): 424 to 3,524 s each on 16 vCPUs (AMD EPYC, Intel Xeon).", "rev-vdW-DF2 relaxation of a slab in our DFT code (72 atoms): 37 s on 16 vCPUs (AMD EPYC).", "rev-vdW-DF2 single point on a slab in our DFT code, with a search for lower electronic states, 3 runs (72 to 85 atoms): 23 to 693 s each on 16 vCPUs (AMD EPYC, Intel Xeon).", "r²SCAN+rVV10 single point on a slab in our DFT code, with a search for lower electronic states, 2 runs (72 to 85 atoms): 120 to 372 s each on 16 vCPUs (AMD EPYC, Intel Xeon).", "optB88-vdW single point on a slab in our DFT code, with a search for lower electronic states, 2 runs (72 to 85 atoms): 48 to 371 s each on 16 vCPUs (AMD EPYC, Intel Xeon).", "RPBE single point on a slab in our DFT code, with a search for lower electronic states, 2 runs (72 to 85 atoms): 37 to 71 s each on 16 vCPUs (AMD EPYC, Intel Xeon).", "searches for saddles and their ends with a learned potential, and not DFT (85 atoms): 17 s on one shared H100.", "rev-vdW-DF2 force constants of an adsorbate by finite differences in our DFT code, 3 runs (85 atoms): 461 to 684 s each on 16 vCPUs (AMD EPYC)."]}